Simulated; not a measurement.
{"formula": "CsNaSe", "space_group": "P4/nmm", "property": "electric field gradients and quadrupole couplings", "method": {"name": "r²SCAN+rVV10", "program": "dft", "known_error": "In our tests on 74 crystals, 83 quadrupole couplings of various elements lay typically 10% from the measured ones, and within 25% four times in five, though small ones can be far off."}, "notes": ["The gradients are for atoms at rest. Vzz is the tensor's principal value of largest size. A coupling is the size of eQVzz/h, for the isotope's tabulated quadrupole moment Q (Stone, IAEA, INDC(NDS)-0833, 2021).", "The remaining notes are on the crystal's structure and ground state.", "The gap in r²SCAN+rVV10 is typically 20 to 30% too narrow, by our tests."], "caution": "The crystal's structure or ground state is in some doubt; see the notes after the results.", "structure": {"origin_choice": 2, "cell": {"a": 4.941, "c": 8.062}, "sites": [["Cs", "2c", 0.25, 0.25, 0.3505], ["Na", "2a", 0.75, 0.25, 0], ["Se", "2c", 0.25, 0.25, 0.8045]], "relaxed_in": "r²SCAN+rVV10", "starting_structure": "a measured one from the Crystallography Open Database"}, "values": {"sites": {"Cs": {"Vzz_1e21_V_per_m2": 1.17, "asymmetry": 0.0, "isotope": "133Cs", "quadrupole_coupling_size_MHz": 0.097, "highest_NQR_line_MHz": 0.021}, "Na": {"Vzz_1e21_V_per_m2": 0.38, "asymmetry": 0.0, "Vzz_axis": "along c", "isotope": "23Na", "quadrupole_coupling_size_MHz": 0.967, "highest_NQR_line_MHz": 0.484}, "Se": {"Vzz_1e21_V_per_m2": 0.97, "asymmetry": 0.0}}}, "ground_state": {"method": "r²SCAN+rVV10", "program": "dft", "energy_above_hull_meV_per_atom": 0, "magnetic_order": "none"}, "notes_on_the_results": {"notes": ["The remaining notes are on the crystal's structure and ground state.", "Learned potentials relaxed some other structures of this formula and put them higher, and DFT didn't calculate them, so one may still be lower."]}, "run_times": {"this_property": ["r²SCAN+rVV10 single point with electric field gradients (6 atoms, 192 k-points): 12 s on 4 vCPUs (AMD EPYC)."]}}